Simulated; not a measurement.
{"material": "amorphous Hf₀.₇Sm₀.₃O₁.₈₅ on 4H-SiC", "family": "amorphous insulators on GaN and silicon carbide", "design": {"channel": "4H-SiC", "host": "Hf", "guest": "Sm", "share": 0.3, "nitrogen": 0}, "what": "one cell of amorphous Hf₀.₇Sm₀.₃O₁.₈₅", "formula": "Hf24Sm10O63", "method": "Quenched from the melt with the learned potential PET-MAD, which also gave the vibrations, and relaxed with its cell in r²SCAN (our DFT code). The gap with vibrations is from one snapshot, so its difference from the gap at rest is noisy. A gap is at Γ. It passes over one filled level for every 20 anions, and up to as many empty ones that are spread over fewer than ten atoms. The optical permittivity is from r²SCAN in VASP.", "check_against_measurements": {"summary": "Barriers for holes were compared with 18 photoemission values from three groups, mostly of simple oxides on GaN. A change of insulator within one group's values was 0.63 eV off, against 1.03 eV for predicting no change, but among the metal oxides alone it was hardly better than predicting no change. Barriers for electrons failed the same check (1.6 eV off, no better than no change), and oxynitrides, the interface's own dipole and the other properties are unchecked.", "properties": {"barrier for holes": {"bar": "missed, with an error in a change of 0.63 eV, where 0.5 was allowed and predicting no change gives 1.03", "least_change_taken_as_resolved": "0.65 eV"}}, "failed": {"barrier for electrons": "an error in a change of 1.63 eV, against a bar of 0.50 and 1.60 for predicting no change"}}, "known_limit": "Against 12 measured cases on GaN and SiC, ten of this method's conduction edges were within about 0.8 eV, as often high as low. MgO's was about 3 eV too low, and that of an oxide of Al and Ti 1.5 eV too high. So a change in the barrier for electrons between insulators was no better than predicting none. Where our DFT code holds a lanthanide's 4f shell in the core, it uses pslibrary's PAW files with an added f projector. That projector was set by agreement with VASP, so a repeat in VASP isn't wholly independent.", "caveats": ["The learned potential treated Sm as Y. DFT has Sm with its 4f shell in the core, so the edges leave out any 4f levels.", "By our own rule, a cell is partly crystallised if its cations' strongest Bragg peak is over half a perfect crystal's. Glassy ones have 0.15 to 0.4 of it, and some lie between.", "The hybrid's gaps of these glasses can miss those of real films by about 2 eV either way. Silica's is 9.9 eV against a measured 8.9 (Afanas'ev and Stesmans, 2000), and MgO's barriers on GaN are 2.3 eV for holes and 0.1 for electrons, against a measured 1.2 and 2.8 (Supardan and colleagues, 2019)."], "quench_ps": 13.8, "partly_crystallised": false, "density_g_cm3": 8.482, "optical_permittivity_zz": 4.104, "gap_ev": {"r2scan": 4.683, "hse06": 5.738, "dielectric_dependent_pbe0": 6.431, "dielectric_dependent_pbe0_with_vibrations": 6.066}, "cations": {"Hf": {"anions_around": 6.125, "median_bond_angstrom": 2.096}, "Sm": {"anions_around": 7.2, "median_bond_angstrom": 2.379}}, "largest_force_left_ev_angstrom": 0.028, "structure_from_learned_potential": {"lattice_angstrom": [[10.92, 0.0, 0.0], [0.0, 10.92, 0.0], [0.0, 0.0, 10.92]], "sites_fractional": [["O", 0.4293, 0.2615, 0.1199], ["Hf", 0.2853, 0.5371, 0.7759], ["O", 0.709, 0.6422, 0.9686], ["O", 0.0876, 0.7517, 0.4954], ["Hf", 0.3705, 0.8842, 0.9187], ["O", 0.7634, 0.1929, 0.1213], ["O", 0.3794, 0.6297, 0.6283], ["Sm", 0.5278, 0.203, 0.473], ["O", 0.9067, 0.2853, 0.9148], ["O", 0.6883, 0.1448, 0.3604], ["O", 0.0511, 0.1556, 0.4091], ["O", 0.4595, 0.5319, 0.8537], ["O", 0.7405, 0.0945, 0.613], ["O", 0.2032, 0.1033, 0.2363], ["Hf", 0.3303, 0.2152, 0.7125], ["Hf", 0.8467, 0.2154, 0.7399], ["O", 0.7925, 0.5143, 0.387], ["O", 0.623, 0.54, 0.6356], ["Hf", 0.9839, 0.6729, 0.6321], ["O", 0.6611, 0.5072, 0.1613], ["O", 0.2092, 0.1145, 0.8037], ["O", 0.3626, 0.2264, 0.3546], ["Hf", 0.6135, 0.0012, 0.7199], ["Hf", 0.1072, 0.6661, 0.0467], ["Hf", 0.8636, 0.1023, 0.4691], ["O", 0.3891, 0.546, 0.1277], ["O", 0.4305, 0.3768, 0.6245], ["O", 0.3506, 0.5277, 0.3676], ["O", 0.9083, 0.4097, 0.1953], ["O", 0.1548, 0.3255, 0.094], ["O", 0.98, 0.1616, 0.6223], ["O", 0.1086, 0.3789, 0.3504], ["Sm", 0.7236, 0.3502, 0.2829], ["Hf", 0.4729, 0.5207, 0.5028], ["O", 0.0295, 0.0994, 0.0631], ["O", 0.9123, 0.698, 0.2721], ["Hf", 0.0506, 0.3163, 0.5266], ["O", 0.4602, 0.2651, 0.8341], ["O", 0.4743, 0.7533, 0.9726], ["Hf", 0.1411, 0.9486, 0.1265], ["Sm", 0.0292, 0.2357, 0.2198], ["O", 0.3051, 0.0088, 0.0484], ["O", 0.9485, 0.9525, 0.5311], ["O", 0.2505, 0.7876, 0.1092], ["O", 0.952, 0.6053, 0.9751], ["Sm", 0.7043, 0.6659, 0.2862], ["Sm", 0.0709, 0.9827, 0.7017], ["O", 0.7897, 0.9425, 0.0557], ["O", 0.9395, 0.0626, 0.8279], ["O", 0.7121, 0.1232, 0.8549], ["Sm", 0.8474, 0.7798, 0.9157], ["Hf", 0.9647, 0.8444, 0.3834], ["Sm", 0.2977, 0.3881, 0.2236], ["O", 0.2176, 0.6034, 0.9242], ["O", 0.827, 0.5987, 0.6961], ["Sm", 0.8158, 0.466, 0.0091], ["O", 0.5519, 0.0438, 0.1343], ["Hf", 0.3896, 0.1038, 0.1963], ["Hf", 0.5363, 0.5902, 0.0151], ["O", 0.4681, 0.1092, 0.6361], ["Hf", 0.2278, 0.0926, 0.4271], ["O", 0.5847, 0.6731, 0.4558], ["Hf", 0.7149, 0.0166, 0.2165], ["Hf", 0.5076, 0.8497, 0.4004], ["O", 0.5842, 0.388, 0.4239], ["Hf", 0.5646, 0.4041, 0.7675], ["Hf", 0.8597, 0.0966, 0.9866], ["O", 0.2199, 0.2306, 0.5572], ["Hf", 0.3295, 0.6769, 0.2465], ["Hf", 0.7995, 0.4538, 0.5709], ["Hf", 0.6881, 0.7233, 0.6179], ["O", 0.4962, 0.0003, 0.8637], ["O", 0.2791, 0.8402, 0.7649], ["O", 0.8673, 0.297, 0.449], ["O", 0.2223, 0.3654, 0.7833], ["Hf", 0.2557, 0.7694, 0.5882], ["O", 0.1144, 0.8946, 0.2956], ["O", 0.0315, 0.8366, 0.0245], ["Sm", 0.5673, 0.1936, 0.9839], ["O", 0.156, 0.6242, 0.6764], ["O", 0.7045, 0.3229, 0.6712], ["O", 0.9831, 0.8044, 0.7556], ["O", 0.7083, 0.842, 0.7628], ["Hf", 0.9862, 0.5276, 0.3185], ["O", 0.8857, 0.0086, 0.3036], ["O", 0.8334, 0.7431, 0.5114], ["O", 0.4193, 0.0096, 0.3638], ["O", 0.6444, 0.3875, 0.9333], ["O", 0.3398, 0.7695, 0.4198], ["O", 0.9897, 0.51, 0.5078], ["O", 0.14, 0.5899, 0.2156], ["Sm", 0.1129, 0.2544, 0.9186], ["O", 0.2213, 0.9601, 0.5526], ["O", 0.4997, 0.7409, 0.2402], ["O", 0.9358, 0.3725, 0.6755], ["O", 0.5696, 0.8777, 0.577], ["O", 0.6777, 0.873, 0.3219]]}, "structure_after_r2scan": {"lattice_angstrom": [[10.951, 0.174, -0.221], [0.174, 11.113, -0.235], [-0.221, -0.235, 10.944]], "sites_fractional": [["O", 0.3869, 0.2407, 0.0792], ["Hf", 0.2816, 0.5361, 0.7781], ["O", 0.6965, 0.6588, 0.0127], ["O", 0.0912, 0.7356, 0.488], ["Hf", 0.3717, 0.9099, 0.9015], ["O", 0.7813, 0.1898, 0.1298], ["O", 0.3809, 0.6271, 0.6353], ["Sm", 0.5512, 0.2159, 0.4878], ["O", 0.8988, 0.2862, 0.9213], ["O", 0.7005, 0.1424, 0.3581], ["O", 0.0411, 0.1495, 0.4063], ["O", 0.4561, 0.5399, 0.8662], ["O", 0.7432, 0.0972, 0.6084], ["O", 0.2088, 0.1131, 0.2381], ["Hf", 0.3322, 0.2161, 0.6996], ["Hf", 0.8468, 0.2201, 0.7395], ["O", 0.8032, 0.5209, 0.3935], ["O", 0.6228, 0.5538, 0.6505], ["Hf", 0.9842, 0.6743, 0.6288], ["O", 0.6464, 0.4981, 0.1658], ["O", 0.2321, 0.116, 0.7997], ["O", 0.4281, 0.243, 0.3202], ["Hf", 0.6206, 0.0061, 0.7135], ["Hf", 0.1036, 0.6575, 0.0563], ["Hf", 0.8684, 0.0996, 0.4678], ["O", 0.3789, 0.5408, 0.1242], ["O", 0.4377, 0.3801, 0.6137], ["O", 0.3584, 0.5195, 0.371], ["O", 0.9057, 0.4172, 0.2051], ["O", 0.1337, 0.3278, 0.089], ["O", 0.9842, 0.1632, 0.6245], ["O", 0.1074, 0.3725, 0.3597], ["Sm", 0.7225, 0.3506, 0.2849], ["Hf", 0.4803, 0.5265, 0.5091], ["O", 0.0271, 0.0817, 0.0686], ["O", 0.9223, 0.694, 0.2716], ["Hf", 0.0518, 0.31, 0.5316], ["O", 0.4552, 0.2839, 0.8231], ["O", 0.4518, 0.7713, 0.9684], ["Hf", 0.1412, 0.9422, 0.1328], ["Sm", 0.0191, 0.2346, 0.2164], ["O", 0.2958, 0.9878, 0.0498], ["O", 0.9556, 0.9511, 0.5331], ["O", 0.2321, 0.7746, 0.1432], ["O", 0.9463, 0.6042, 0.9785], ["Sm", 0.7093, 0.6659, 0.2786], ["Sm", 0.0784, 0.9762, 0.7091], ["O", 0.7896, 0.9501, 0.0472], ["O", 0.9595, 0.0846, 0.833], ["O", 0.7187, 0.1191, 0.8468], ["Sm", 0.8417, 0.7779, 0.9217], ["Hf", 0.9689, 0.8392, 0.3857], ["Sm", 0.294, 0.3816, 0.2148], ["O", 0.2045, 0.5898, 0.9268], ["O", 0.8306, 0.6063, 0.6863], ["Sm", 0.8119, 0.4675, 0.0195], ["O", 0.5538, 0.0562, 0.1307], ["Hf", 0.3914, 0.1084, 0.1945], ["Hf", 0.5165, 0.619, 0.0339], ["O", 0.4753, 0.1106, 0.6353], ["Hf", 0.2113, 0.0573, 0.4195], ["O", 0.5858, 0.6757, 0.4528], ["Hf", 0.7169, 0.0155, 0.2113], ["Hf", 0.5037, 0.8518, 0.3928], ["O", 0.6178, 0.4046, 0.4531], ["Hf", 0.563, 0.4161, 0.77], ["Hf", 0.8603, 0.0992, 0.9838], ["O", 0.2272, 0.2111, 0.5383], ["Hf", 0.3253, 0.6629, 0.2575], ["Hf", 0.7943, 0.4509, 0.5714], ["Hf", 0.6924, 0.7272, 0.6103], ["O", 0.5036, 0.0127, 0.8562], ["O", 0.2686, 0.8465, 0.7611], ["O", 0.8676, 0.2965, 0.4555], ["O", 0.2143, 0.3681, 0.7553], ["Hf", 0.2573, 0.7608, 0.5873], ["O", 0.1165, 0.9179, 0.3137], ["O", 0.0302, 0.8286, 0.0323], ["Sm", 0.5594, 0.1994, 0.9747], ["O", 0.1591, 0.6322, 0.6807], ["O", 0.6994, 0.3258, 0.6712], ["O", 0.9785, 0.8043, 0.7562], ["O", 0.7037, 0.843, 0.7595], ["Hf", 0.9932, 0.5247, 0.3327], ["O", 0.879, 0.9865, 0.3093], ["O", 0.8372, 0.7512, 0.5068], ["O", 0.3981, 0.0023, 0.3607], ["O", 0.6523, 0.3788, 0.9239], ["O", 0.3466, 0.7624, 0.4236], ["O", 0.9958, 0.5017, 0.5219], ["O", 0.1418, 0.574, 0.2222], ["Sm", 0.1108, 0.2589, 0.9043], ["O", 0.2213, 0.9434, 0.5522], ["O", 0.4924, 0.7259, 0.227], ["O", 0.9308, 0.3708, 0.6835], ["O", 0.578, 0.8855, 0.5632], ["O", 0.6586, 0.8771, 0.3026]]}, "run_times": ["r²SCAN and HSE06 on the channel's crystal in our DFT code (8 atoms): 8 s on 16 vCPUs (Intel Xeon).", "melt, quench and vibrations of the glass with PET-MAD, 6 runs (97 atoms): 1,700 to 1,896 s each on 4 vCPUs (AMD EPYC).", "r²SCAN relaxation of the glass in our DFT code, 6 runs (97 atoms): 146 to 876 s each on 16 vCPUs (AMD EPYC, Intel Xeon).", "levels of the glass in our DFT code, once with HSE06 and twice with dielectric-dependent PBE0, 6 runs (97 atoms): 410 to 712 s each on 16 vCPUs (AMD EPYC, Intel Xeon).", "melt and quench of the insulator on the channel with PET-MAD, 10 runs (274 atoms): 766 to 1,724 s each on 16 vCPUs (AMD EPYC, Intel Xeon).", "r²SCAN relaxation of the stack in our DFT code, 10 runs (370 atoms): 280 to 985 s each on 16 vCPUs (Intel Xeon)."]}